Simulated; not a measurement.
{"material": "amorphous SiO₂/largely crystalline HfO₂ with an oxide layer of 50% Mo and 50% P", "family": "dipole layers between amorphous silica and largely crystalline hafnia", "design": {"dopant": "Mo", "codopant": "P", "share": 50}, "added_cations_1e14_per_cm2": {"Mo": 3.63, "P": 3.63}, "method": "Learned potentials made this structure. NEP89 quenched the two films, and PET-MAD relaxed them, and then, with every mass set to 25 u, melted the middle of the stack at 5000 K, held it at 3200 K for 4.5 ps, cooled it to 1400 K in 9 ps and then to 100 K, and relaxed it. r²SCAN at 500 eV (PAW, Γ point, dipole correction) then relaxed it for up to 12 steps, towards 0.12 eV/Å. Atoms tagged 0 stayed where the potentials put them, and those tagged 2 moved as one body. The undoped stacks' and crystalline oxides' values were calculated beforehand in the DFT code, with the same PAW files. A threshold shift is the vacuum step of a blank, which is the same stack with a layer of HfO₂, less this stack's. In trials with P alone, no chain of bonds joined the silica to the hafnia in 3 of 16 cells. The shift of such a cell is that of two separate faces with the oxide between them, and not of a bonded gate stack.", "check_against_measurements": "This method missed its check: for six elements, differences between mean shifts were 0.32 V off, where 0.25 was allowed and predicting no change gives 0.44. That supports a large change's direction, and not its size. The other quantities are unchecked. No measured shift was compared for Mo. No measured shift was compared for P.", "limits": "There is no silicon channel, gate metal or fixed charge, and the layer was put at the interface by hand. The potentials have no explicit long-range electrostatics. PET-MAD's energies favour large dipoles more than r²SCAN's do, so it probably exaggerates differences between layers. The slab's free faces can set its gap. The melt's height is fixed by an assumed volume for each oxide, which the added thickness mostly repeats.", "note": "This is one small glass. Its step scatters from glass to glass by 0.6 to 1.2 V, depending on the layer, so only the mean of many is a prediction. A state's shares are as the DFT code divides it among the atoms, and another division would give other shares.", "zero_of_the_shifts": "The blank only adds HfO₂ to HfO₂, which should shift nothing, yet its vacuum step lies 0.26 ± 0.05 V from that of the stack with no layer, for an unknown cause. So the zero of these shifts is unsure by about that much, and those from the blank were mostly more negative than the measured ones.", "threshold_shift_of_all_cells_V": {"mean": -0.335, "standard_error": 0.084, "cells": 124, "mean_from_the_stack_with_no_layer": -0.061}, "r2SCAN": {"vacuum_step_hafnia_less_silica_eV": -0.408, "slab_gap_eV": 2.544, "highest_filled_state_shares": {"O": 0.95, "Si": 0.0, "Hf": 0.05, "Mo": 0.0, "P": 0.0}, "lowest_empty_state_shares": {"O": 0.37, "Si": 0.0, "Hf": 0.06, "Mo": 0.56, "P": 0.01}, "threshold_shift_V": -1.181, "largest_force_left_eV_per_angstrom": 0.084, "dopants": {"Mo": {"effective_coordination_number": 3.83, "oxygen_bond_angstrom": 1.786, "share_of_its_oxygens_on_Si": 0.06, "share_of_its_oxygens_on_Hf": 0.56}, "P": {"effective_coordination_number": 3.92, "oxygen_bond_angstrom": 1.538, "share_of_its_oxygens_on_Si": 0.19, "share_of_its_oxygens_on_Hf": 0.5}}, "Si_O_Si_bridges": 46, "oxygens_on_one_Si": 4, "O_O_bonds": 0}, "structure_from_the_learned_potentials": {"cell_angstrom": [10.5, 10.5, 31.0], "elements": "O Si O O Si O O O O O O O Si Si O O Si Si O O Si O O O O O O Si Si O Si Si O Si Si Si O Si O O O Si Si O O O O O Si Si O O Si Si O O O O O O Si O O O O Si O O O O Si O O O O Hf O O Hf O O O O O O O Hf O O O O O O Hf O O O O Hf O O O Hf Hf O O Hf Hf O O O O O O O O Hf O Hf O Hf Hf O Hf O Hf O Hf O Hf Hf O Hf O O Hf O Hf Hf O O Hf O Hf O O O O Mo O O Mo P P O O O O O P O O P Mo O O O O O O O Mo O O", "tags": "111010100010011100000100100111111011000101011111000100100001010010110010122222112211112221212122112212111122211111121222122221212111212122211211111111111111111111111111111111", "positions_angstrom": [[1.269, 3.715, 12.1], [1.776, 7.956, 12.049], [0.277, 1.541, 10.5], [10.174, 3.996, 5.443], [5.474, 1.631, 12.035], [6.128, 1.006, 5.921], [5.65, 1.459, 10.429], [4.032, 7.667, 8.544], [0.287, 7.834, 7.759], [8.171, 8.088, 8.108], [4.645, 0.374, 12.615], [9.475, 1.37, 5.834], [5.433, 10.312, 6.815], [3.544, 4.136, 9.747], [9.78, 8.422, 10.075], [8.978, 10.275, 11.652], [9.619, 8.668, 8.509], [2.504, 10.096, 7.077], [2.319, 4.42, 5.821], [2.261, 8.677, 6.275], [0.765, 8.012, 6.214], [6.83, 7.087, 10.132], [1.303, 0.606, 6.704], [10.314, 9.224, 5.604], [8.257, 7.72, 12.164], [5.412, 8.695, 6.498], [7.575, 3.194, 5.745], [2.236, 5.011, 12.273], [4.435, 9.336, 12.102], [5.151, 4.268, 10.067], [6.728, 7.265, 11.742], [9.233, 1.188, 10.925], [10.43, 4.066, 9.94], [4.936, 7.294, 7.24], [5.792, 4.359, 11.558], [0.981, 3.019, 10.632], [6.409, 2.52, 8.047], [6.594, 1.3, 9.108], [6.242, 6.45, 7.687], [2.49, 2.889, 9.992], [8.523, 5.543, 8.667], [9.432, 8.726, 11.627], [10.264, 0.127, 6.488], [8.117, 1.306, 9.742], [9.97, 7.648, 16.157], [3.051, 8.734, 12.719], [6.012, 5.84, 12.2], [5.745, 8.408, 12.347], [9.132, 2.937, 6.151], [0.816, 5.0, 6.075], [6.099, 10.469, 8.298], [2.106, 7.934, 10.45], [6.217, 2.586, 6.422], [9.75, 4.507, 8.541], [1.541, 6.436, 12.569], [9.269, 3.171, 7.756], [0.504, 5.069, 7.673], [4.152, 6.164, 6.364], [0.719, 6.55, 5.511], [4.286, 9.382, 10.498], [3.755, 4.588, 6.594], [3.013, 5.223, 10.856], [2.544, 9.824, 8.669], [3.454, 4.271, 8.158], [0.35, 8.638, 12.4], [7.463, 6.754, 8.68], [7.318, 3.747, 11.533], [9.152, 2.308, 12.134], [3.888, 0.28, 6.674], [4.923, 3.544, 6.096], [3.227, 8.658, 9.533], [9.679, 10.195, 7.951], [6.793, 1.141, 21.233], [2.764, 2.437, 23.537], [0.038, 2.429, 23.732], [4.168, 7.678, 24.027], [2.796, 0.68, 25.488], [8.047, 0.681, 25.488], [4.756, 4.359, 18.339], [7.856, 7.849, 17.729], [0.032, 5.925, 23.736], [8.042, 4.18, 25.503], [7.983, 10.451, 17.43], [7.601, 8.666, 15.05], [3.085, 7.352, 15.04], [6.742, 7.769, 21.362], [9.415, 4.176, 24.027], [2.792, 4.177, 25.498], [0.357, 0.674, 25.547], [3.032, 4.719, 19.365], [2.755, 5.923, 23.54], [6.694, 3.744, 21.568], [8.005, 5.923, 23.542], [5.152, 2.366, 21.336], [8.014, 2.439, 23.542], [0.038, 9.424, 23.728], [0.849, 9.228, 18.803], [1.242, 5.069, 21.106], [1.505, 2.428, 25.12], [8.044, 7.676, 25.493], [9.533, 7.678, 21.981], [5.603, 7.683, 25.557], [3.184, 5.837, 21.155], [7.584, 9.691, 21.382], [0.312, 4.298, 18.311], [9.277, 4.281, 21.951], [4.168, 4.18, 24.027], [6.756, 2.431, 25.124], [5.284, 9.428, 23.735], [1.315, 5.248, 15.733], [9.171, 0.643, 21.895], [1.767, 7.095, 17.726], [4.139, 4.194, 21.931], [4.14, 0.644, 21.888], [10.326, 2.318, 20.457], [0.353, 7.677, 25.552], [6.659, 7.202, 19.195], [5.608, 0.68, 25.55], [9.42, 7.674, 24.024], [5.601, 4.18, 25.556], [6.599, 5.749, 21.769], [4.174, 0.681, 24.023], [2.792, 7.676, 25.494], [6.752, 5.929, 25.127], [5.289, 2.432, 23.734], [8.427, 2.532, 21.321], [5.281, 5.931, 23.741], [10.434, 0.225, 20.073], [2.762, 9.427, 23.539], [9.878, 6.049, 21.086], [0.076, 5.91, 17.164], [4.912, 2.659, 19.438], [1.504, 9.424, 25.119], [8.004, 5.928, 20.298], [8.014, 9.427, 23.54], [1.292, 3.523, 19.731], [0.35, 4.175, 25.553], [9.425, 0.676, 24.022], [6.754, 9.428, 25.121], [2.148, 7.597, 20.209], [8.867, 9.529, 19.98], [1.5, 5.924, 25.124], [3.903, 7.634, 21.946], [3.064, 9.458, 21.403], [8.038, 3.159, 19.175], [5.018, 8.09, 18.104], [8.705, 2.278, 16.619], [10.416, 6.888, 19.2], [3.373, 1.26, 17.958], [6.557, 5.334, 18.191], [4.929, 3.162, 12.328], [7.759, 3.748, 17.533], [7.878, 2.912, 12.78], [1.223, 7.786, 18.974], [2.246, 1.723, 19.344], [9.75, 10.466, 15.899], [5.058, 0.192, 17.671], [6.914, 1.646, 12.829], [6.231, 9.45, 19.623], [9.18, 0.863, 17.041], [8.744, 5.061, 16.774], [3.202, 4.834, 13.605], [5.032, 9.507, 18.67], [8.614, 8.809, 16.372], [5.187, 5.926, 20.212], [8.039, 3.662, 14.013], [6.193, 3.253, 16.96], [1.312, 10.142, 21.316], [10.169, 1.054, 18.167], [2.4, 0.447, 16.88], [3.599, 2.82, 17.195], [2.991, 5.704, 15.256], [3.723, 9.873, 19.436], [4.144, 5.313, 16.535]]}, "structure_after_r2SCAN": {"cell_angstrom": [10.5, 10.5, 31.0], "elements": "O Si O O Si O O O O O O O Si Si O O Si Si O O Si O O O O O O Si Si O Si Si O Si Si Si O Si O O O Si Si O O O O O Si Si O O Si Si O O O O O O Si O O O O Si O O O O Si O O O O Hf O O Hf O O O O O O O Hf O O O O O O Hf O O O O Hf O O O Hf Hf O O Hf Hf O O O O O O O O Hf O Hf O Hf Hf O Hf O Hf O Hf O Hf Hf O Hf O O Hf O Hf Hf O O Hf O Hf O O O O Mo O O Mo P P O O O O O P O O P Mo O O O O O O O Mo O O", "tags": "111010100010011100000100100111111011000101011111000100100001010010110010122222112211112221212122112212111122211111121222122221212111212122211211111111111111111111111111111111", "positions_angstrom": [[1.21, 3.637, 12.066], [1.763, 7.89, 12.039], [0.254, 1.494, 10.462], [10.174, 3.996, 5.443], [5.452, 1.572, 12.037], [6.128, 1.006, 5.921], [5.638, 1.43, 10.425], [4.032, 7.667, 8.544], [0.287, 7.834, 7.759], [8.171, 8.088, 8.108], [4.621, 0.317, 12.616], [9.475, 1.37, 5.834], [5.433, 10.312, 6.815], [3.529, 4.096, 9.746], [9.779, 8.398, 10.071], [8.965, 10.231, 11.636], [9.619, 8.668, 8.509], [2.504, 10.096, 7.077], [2.319, 4.42, 5.821], [2.261, 8.677, 6.275], [0.765, 8.012, 6.214], [6.837, 7.067, 10.135], [1.303, 0.606, 6.704], [10.314, 9.224, 5.604], [8.266, 7.674, 12.168], [5.412, 8.695, 6.498], [7.575, 3.194, 5.745], [2.167, 4.931, 12.266], [4.422, 9.273, 12.114], [5.133, 4.215, 10.077], [6.735, 7.219, 11.75], [9.221, 1.143, 10.914], [10.414, 4.04, 9.93], [4.936, 7.294, 7.24], [5.783, 4.302, 11.567], [0.955, 2.967, 10.594], [6.409, 2.52, 8.047], [6.594, 1.3, 9.108], [6.242, 6.45, 7.687], [2.466, 2.85, 9.954], [8.523, 5.543, 8.667], [9.431, 8.686, 11.627], [10.264, 0.127, 6.488], [8.109, 1.284, 9.733], [9.35, 6.908, 16.228], [3.061, 8.611, 12.73], [6.016, 5.79, 12.184], [5.748, 8.368, 12.323], [9.132, 2.937, 6.151], [0.816, 5.0, 6.075], [6.099, 10.469, 8.298], [2.094, 7.896, 10.436], [6.217, 2.586, 6.422], [9.75, 4.507, 8.541], [1.48, 6.367, 12.522], [9.269, 3.171, 7.756], [0.504, 5.069, 7.673], [4.152, 6.164, 6.364], [0.719, 6.55, 5.511], [4.257, 9.355, 10.515], [3.755, 4.588, 6.594], [2.997, 5.156, 10.879], [2.544, 9.824, 8.669], [3.454, 4.271, 8.158], [0.354, 8.609, 12.391], [7.463, 6.754, 8.68], [7.304, 3.684, 11.541], [9.14, 2.252, 12.126], [3.888, 0.28, 6.674], [4.923, 3.544, 6.096], [3.21, 8.644, 9.533], [9.679, 10.195, 7.951], [6.293, 0.339, 21.218], [2.269, 1.627, 23.536], [-0.457, 1.618, 23.731], [3.673, 6.868, 24.026], [2.301, -0.13, 25.487], [7.553, -0.13, 25.487], [4.193, 3.435, 18.238], [7.134, 7.102, 17.702], [-0.463, 5.115, 23.735], [7.547, 3.369, 25.502], [7.362, 9.711, 17.443], [6.979, 7.845, 15.037], [2.738, 6.954, 15.292], [6.315, 6.976, 21.328], [8.92, 3.365, 24.026], [2.297, 3.367, 25.496], [-0.138, -0.137, 25.546], [2.584, 3.91, 19.34], [2.261, 5.112, 23.539], [6.135, 2.911, 21.546], [7.51, 5.113, 23.541], [4.603, 1.541, 21.313], [7.52, 1.629, 23.54], [-0.456, 8.613, 23.727], [0.38, 8.468, 18.778], [0.756, 4.254, 21.055], [1.011, 1.618, 25.118], [7.55, 6.866, 25.492], [9.072, 6.822, 21.96], [5.109, 6.873, 25.556], [2.757, 5.015, 21.165], [7.104, 8.91, 21.362], [-0.073, 3.547, 18.216], [8.631, 3.59, 21.909], [3.673, 3.369, 24.026], [6.262, 1.621, 25.123], [4.79, 8.618, 23.734], [0.852, 4.767, 15.568], [8.686, -0.141, 21.877], [1.291, 6.348, 17.663], [3.539, 3.294, 21.912], [3.634, -0.184, 21.891], [9.81, 1.594, 20.444], [-0.141, 6.866, 25.551], [6.05, 6.417, 19.272], [5.113, -0.131, 25.548], [8.925, 6.864, 24.023], [5.106, 3.369, 25.555], [6.379, 4.885, 21.751], [3.679, -0.129, 24.022], [2.298, 6.866, 25.493], [6.257, 5.118, 25.126], [4.794, 1.622, 23.733], [7.902, 1.734, 21.307], [4.786, 5.121, 23.74], [9.947, -0.523, 20.044], [2.268, 8.616, 23.538], [9.452, 5.268, 20.979], [-0.424, 5.156, 17.088], [4.316, 1.752, 19.407], [1.01, 8.613, 25.118], [7.568, 5.164, 20.157], [7.52, 8.616, 23.539], [0.821, 2.732, 19.667], [-0.144, 3.365, 25.552], [8.93, -0.135, 24.021], [6.26, 8.618, 25.12], [1.651, 6.8, 20.165], [8.38, 8.765, 19.953], [1.006, 5.113, 25.122], [3.384, 6.846, 21.942], [2.527, 8.651, 21.42], [7.515, 2.354, 19.196], [4.352, 7.244, 18.224], [8.135, 1.527, 16.606], [9.932, 6.135, 19.109], [2.806, 0.403, 17.919], [5.962, 4.474, 18.229], [4.922, 3.108, 12.338], [7.195, 2.996, 17.58], [7.861, 2.835, 12.776], [0.753, 7.025, 18.92], [1.631, 0.864, 19.272], [9.086, 9.697, 15.876], [4.465, -0.702, 17.601], [6.904, 1.568, 12.807], [5.663, 8.66, 19.622], [8.564, 0.101, 17.028], [8.219, 4.305, 16.87], [3.033, 4.672, 13.631], [4.45, 8.695, 18.684], [7.954, 8.033, 16.388], [4.758, 5.123, 20.384], [8.019, 3.563, 14.02], [5.664, 2.412, 16.949], [0.788, 9.36, 21.308], [9.58, 0.269, 18.135], [1.823, -0.395, 16.841], [3.036, 1.972, 17.137], [2.566, 5.294, 15.336], [3.174, 9.164, 19.448], [3.629, 4.62, 16.568]]}, "run_times": ["melt and quench of 2 cells with the learned potential PET-MAD, 64 runs (174 atoms): 2,265 to 5,448 s each on 4 vCPUs (AMD EPYC, Intel Xeon).", "r²SCAN relaxation, 127 runs (174 atoms): 117 to 1,138 s each on 16 vCPUs (AMD EPYC, Intel Xeon).", "HSE06 single point, 4 runs (174 atoms): 547 to 857 s each on 16 vCPUs (AMD EPYC)."]}